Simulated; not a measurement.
{"formula": "SrCo2Al9", "space_group": "P6/mmm", "property": "dilute substitutional solute", "of": {"solute": "Sn"}, "method": {"name": "r²SCAN supercell, relaxed in a fixed cell and corrected for its strain", "program": "dft", "known_error": "In pure non-magnetic metals, plain r²SCAN missed 22 measured heats of solution by 0.13 eV on average and up to 0.5, 32 changes of volume by 0.6 Å³ and up to 3.8, with transition metals' the worst, and 18 bindings with a vacancy by 0.07 eV and up to 0.2, and all three heats at saturation were 0.3 to 0.7 eV too high; no compound was checked."}, "notes": ["One atom of Sn took the place of one of Al or Sr or Co in a supercell of 72 atoms that repeats every 11.1 Å, and the atoms were relaxed in the fixed cell. Each of four unlike sites was calculated.", "Only the kinds of vacancy beside the solute were calculated, and the host's commonest may be another.", "An element's sites are numbered in the order in which the structure lists them."], "values": {"replaces": "Al", "site": ["Al", "6m", 0.2152, 0.4304, 0.5], "heat_of_solution_from_its_element_eV": 0.02, "chemical_potential_of_the_replaced_atom_for_that_heat_from_its_element_eV": -0.35, "heat_of_solution_at_saturation_eV": 0.37, "change_of_volume_Å3_per_solute_atom": 5.3, "strongest_binding_with_a_neighbouring_vacancy_that_is_not_rare_at_that_chemical_potential_eV": 0.05, "that_vacancy_is_of": "Co"}, "structure": {"cell": {"a": 7.85, "c": 3.899}, "sites": [["Sr", "1a", 0, 0, 0], ["Co", "2c", "1/3", "2/3", 0], ["Al", "3f", 0.5, 0, 0], ["Al", "6m", 0.2152, 0.4304, 0.5]], "relaxed_in": "r²SCAN", "starting_structure": "a calculated one from the Materials Project"}, "ground_state": {"method": "r²SCAN", "program": "dft", "energy_above_hull_meV_per_atom": 0, "magnetic_order": "none"}, "notes_on_the_results": {"notes": ["Its heat of solution on Al2 is 0.02 eV, counted from grey Sn (space group Fd-3m). That is for the growth of the host that favours the solute most, with a chemical potential, counted from the element at 0 K, of −0.35 eV for Al, in equilibrium with solid CoAl from the Materials Project and solid Sr₇Al₁₀ (structure by analogy). The heat would be 0.92 eV on Al1, 0.94 eV on Sr and 3.99 eV on Co, in the growth that favours each. So those differences needn't be site preferences. The Sn prefers the site of Al2 to that of Sr by 2.39 eV where the host is grown poorest in Al, the site of Al2 to that of Sr by 0.58 eV where it is poorest in Sr, and the site of Al2 to that of Sr by 0.95 eV where it is poorest in Co. At saturation the heat on Al2 is 0.37 eV, with chemical potentials, counted from the elements at 0 K, of −0.07 eV for Sn and −0.06 eV for Al, in equilibrium with solid Co₂Al₅ from the Materials Project, solid Co₂Al₉ from the Materials Project and solid SrSn₂ (structure by analogy). That heat depends on how stable solid SrSn₂ really is, for which only a predicted structure was used. The higher the heat at saturation, the less dissolves. r²SCAN puts grey tin about 0.1 eV too low beside the metal, which raises a heat that is counted from it.", "With the Sn on Al2, relaxing moves the nearest atoms: 2 Co by under 0.01 Å; 8 Al by 0.07 Å outwards on average. The Sn ends 0.20 Å off the site, and as nearest neighbours has 2 Co at 2.65 Å and 8 Al at 2.92 to 2.99 Å. By the cell's stress and the host's bulk modulus, each atom of Sn would swell the crystal by 5.3 Å³, or 31% of a mean atom's volume. This state has no moments, and no run started with one on the solute.", "On Al1 the Sn would change the volume by +9.4 Å³, and has 2 Co at 2.36 Å. On Sr it would change the volume by −3.3 Å³, ends 0.67 Å off the site, and has 6 Al at 3.18 Å and 1 Sr at 3.33 Å. On Co it would change the volume by +24.8 Å³, ends 0.61 Å off the site, and has 9 Al at 2.51 to 2.96 Å.", "Its binding energy with a vacancy of Co at 2.53 Å is 0.05 eV, so they attract. There the Sn, which is on Al2, moves 0.11 Å away from the empty site. With other neighbours it is 0.41 eV for Al1 at 2.81 Å, 0.34 eV for Al2 at 2.93 Å and 0.29 eV for Al2 at 2.78 Å. Each is counted from the solute and the vacancy in cells of their own, with every cell corrected for its strain. A lone vacancy takes 1.50 eV on Co, 2.07 eV on Al2 and 2.28 eV on Al1, in the growth for which the heat of solution is given. A kind that takes over 0.3 eV more than the cheapest is rare, and its binding doesn't count.", "No site between the atoms was calculated. Each cell was relaxed again after the Sn, or a lone vacancy's neighbour, had been pushed 0.3 Å off its place, so that no symmetry could hold it. That lowered the cell's energy by 0.16 eV for the lone Sn on Sr and 0.17 eV for the lone Sn on Co, and the results above are for those forms. A lower form may still have been missed. Zero-point motion and the entropy of vibrations are left out."]}, "run_times": {"this_property": ["Choice of a supercell: 2 s on 16 vCPUs (AMD EPYC).", "r²SCAN single point (12 atoms, 1,050 k-points): 54 s on 16 vCPUs (AMD EPYC).", "r²SCAN single point, 28 runs: from 30 s (72 atoms, 3×3×3 k-mesh, spin-polarised) to 5.3 min (71 atoms, 175 k-points) on 16 vCPUs (AMD EPYC), summing to 64 min.", "r²SCAN relaxation in a fixed cell, 35 runs (3×3×3 k-mesh): from 22 s (72 atoms, 5 steps) to 1.9 min (72 atoms, 8 steps) on 16 vCPUs (AMD EPYC), summing to 37 min.", "Together these used 27 vCPU-hours.", "Its runs, timed or not, include those on the perfect crystal, but not any shared ones behind its elements' energies and its competing phases."]}}